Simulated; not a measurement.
{"title": "A matched pair for the selective deposition of Ru: Ru(EtCp)₂, with BuCN as the inhibitor, on TiN(100) and on SiOCH", "precursor": "Ru(EtCp)₂ [bis(ethylcyclopentadienyl)ruthenium]", "inhibitor": "BuCN [pentanenitrile]", "series": ["Selective deposition: Ru(EtCp)₂ [bis(ethylcyclopentadienyl)ruthenium], after each inhibitor, on two surfaces. The first is bare TiN(100), and the second is methylated amorphous SiO₂ (a model of SiOCH), with 2.8 Si–CH₃ and 1.4 OH per nm²"], "method": "Plane-wave PAW DFT, on periodic slabs. Learned potentials quenched any glass and proposed the poses and paths, and r²SCAN+rVV10 refined the lowest, so it gives the structures, bond lengths and charges. The other functionals' energies are single points on those structures, with hybrids only where the slab has a gap. A lower pose or path may exist, and only a few sorts of first reaction were searched. On a layer those were up to three sorts at what is left of the surface, and one attack on the inhibitor.", "known_errors": "Such calculations failed our test of whether they predict a measured selectivity. A kinetic rule, which we fixed beforehand, turned their energies into a call of growth on one surface, on the other, or with no selectivity. It was right for 22 of 50 published cases (44%), where always saying “no selectivity” is right for 25. Of the 25 selective cases it got 6 and had 3 backwards, and it called 9 of the other 25 selective. Where all the functionals agreed it was right for 19 of 38. On 24 further cases it got 11, as does that same guess. This tests the slabs, the energies and that rule together, and says nothing of any one energy's accuracy. The simpler comparisons of rates that are given here weren't tested themselves, and neither they nor the methods' agreement should be read as a forecast of whether or where a film grows. Each surface is one small, ideal patch, which is taken to stay as it is. A rate is that of the most reactive site that was found, however scarce, so a face with few such sites can seem as reactive as one with many. Steps, grain boundaries, dirt, later reactions, the precursor's decomposition in the gas and the growth of nuclei are left out, so a ratio of first steps' rates isn't a film's selectivity. This method's transition states missed our check against measurements: r²SCAN+rVV10 put 18 of 19, mostly of small molecules on silicon and metals, lower against the gas than experiments do, and was off by 0.38 eV on average (76% of their mean size, or 3.7 decades in a rate at 250 °C), and rev-vdW-DF2 by 0.30 eV (59%). A second check judged r²SCAN+rVV10's mean errors by pass marks that we fixed beforehand. Its measurements are mostly of small molecules, and its desorptions mostly of weakly bound ones, near 200 K. The 55 free-energy barriers to desorption from metals were 22% off, mostly too high, which passes, but is no better than guessing one value for all (rev-vdW-DF2 was 30% off, mostly too low, and misses). Without Au and Ag r²SCAN+rVV10's error is 32%, which would miss. The 31 on bare oxides and graphite were 18% off, which passes (rev-vdW-DF2 was 29% off, and misses). The 20 prefactors of desorption were 1.5 decades off, mostly too high, which only just passes, but is no better than guessing one value for all. The 16 free-energy barriers to a first reaction on metals were 26% off, mostly too low, which misses (rev-vdW-DF2 was 26% off, mostly too low, and misses). The 14 free-energy barriers to a layer's decomposition on metals were 51% off, mostly too high, which misses, and is no better than guessing one value for all (rev-vdW-DF2 was 50% off, and misses). The worst was four times too high, in a perfect layer that left its fragments no free site, and 3 more layers gave no value. The 10 chances that a precursor reacts at a collision were 4.2 decades off, too high in 8, which misses, and is no better than guessing one value for all (rev-vdW-DF2 was 4.0 decades off, too high in 8, and misses). About half of those references are our estimates from the dose that saturates a face, whereas the calculation is for its best site. The 12 chances that H₂ or CH₄ reacts at a collision with a metal were 1.6 decades off, too high in 12, which passes (rev-vdW-DF2 was 1.0 decades off, too high in 10, and passes). The 43 full layers' densities were 27% off, which misses. On metals the outcome was right for 42 of 43 molecules that react on heating, and 18 of 27 that leave whole, which misses. Another 5 of its slowest cases hadn't ended. No rate was checked for a precursor of Mo, Ru or Hf, on a native oxide, or for any precursor on a layer. The SiOCH slab may not be in its lowest form. ", "definitions": "Energies are electronic ones, in eV, with no zero-point term. A binding energy, a top and a reaction energy count from the surface and the molecule apart, and are negative where they lie lower. A reaction's top is its highest saddle, or what stands in for one, and its products may lie higher still. Its barrier is that top above the whole molecule's bound state, as it's given. No barrier was searched between that state and the gas or a path's start, so the desorption barrier is taken as the binding's size. A reaction's values are those of the site where its path was followed, and its product may lie lower at another. A table of the fastest reaction's rates takes each method's own fastest at each temperature. But on a layer each reaction's way in from the gas was followed too, and gives the top where it's the harder step. A star marks what is bound to the surface, and ·H a molecule or ligand that has taken up a hydrogen.", "rates": {"about": "Rates are by transition-state theory, from each named method's energies on r²SCAN+rVV10's structures, with a value for each temperature. The spread is the range of the methods' logarithms. rev-vdW-DF2 and optB88-vdW are close kin, so their agreement shows little. Gases are ideal, with their translation, rigid rotation, symmetry number and spin. Calculated vibrations are r²SCAN+rVV10's harmonic ones, of the whole molecule and of the surface's light atoms that it engages. A small imaginary one counts as real, and any under 50 cm⁻¹ is raised to that. Estimated vibrations come from a rule of ours, which turns a gas's rigid motions into soft vibrations and is fitted to calculated ones, so their prefactors are only typical ones. On 919 calculated states, most of them outside that fit, it misses the free energy's thermal part by 12% on average (about 13-fold in a rate at 280 °C), and by far more with bulky ligands, so it's shifted to match a like calculated state where there is one. For a bulky precursor that is bonded or reacting on an insulator's layer, that shift instead comes from fits of ours to how tightly its structure is held, made on about 4,000 calculated states. With each face left out in turn, they miss those states' thermal part by 5% on average (about threefold in a rate at 250 °C). They're less sure in the most crowded states, and at a top that is no saddle. On a conductor's layer the same fits are used, and are less sure, since they were made on insulators. They're corrected there by half of their mean miss on the clean face, for that precursor or else for others. Every site is taken to cover 0.2 nm², to match the calculated one, to ignore its neighbours and to trap each molecule that strikes it while it's empty. Desorption follows from that by detailed balance. “At once” marks a constant over kT/h, about 10¹³ s⁻¹, where this theory fails and no spread is given. A reaction's rate is how fast an unreacted site is converted for good, if that were its only reaction. A product can fall back until its by-product leaves, or until a further step uses it up, which is assumed to take a second. Only the time that a site spends unreacted is counted, so a rate can exceed that step's. An H atom that splits off an arriving molecule on a metal is assumed not to return. The rate includes the wait for a molecule, so it can't exceed the collisions, and methods that all reach that limit may still differ on the barrier. Tunnelling, other conformers and a weakly bound molecule's free gliding are left out, so the spread isn't the whole error. These are single steps on an ideal face, and not rates of growth.", "celsius": [150, 250, 350], "pressures_Pa": {"precursor": 10, "inhibitor": 100}}, "surfaces": {"TiN(100)": {"is": "bare TiN(100)", "work_function_eV": {"r²SCAN+rVV10": 2.79}}, "SiOCH": {"is": "methylated amorphous SiO₂ (a model of SiOCH), with 2.8 Si–CH₃ and 1.4 OH per nm²", "note": "This is one patch of 1.5 nm² of one glass, whose sites differ from each other and from other patches'. It has strained small rings, and hollows about 5 Å deep. Its methyls are all on top, where a real low-k film also has them inside, and often pores.", "slab's_band_edges_from_the_vacuum_eV": {"r²SCAN+rVV10": {"highest_filled": -7.73, "lowest_empty": -1.43}, "HSE06-D3(BJ)": {"highest_filled": -8.57, "lowest_empty": -1.24}}}}, "precursor_on_the_clean_surfaces": {"TiN(100)": {"cell": "1.16 nm², 104 atoms before the gas, 3×3 k-points and 510 eV", "doubts": ["Some of these results are doubtful; see the notes after them."], "whole_molecule": {"held_by": "no bond or hydrogen bond, going by distances", "shortest_distances_Å": {"its C to the face's Ti": 2.78}, "bader_charge_of_the_bound_molecule_e": -0.08, "binding_energy_eV": {"r²SCAN+rVV10": -1.09, "rev-vdW-DF2": -0.86, "optB88-vdW": -1.1, "spread": "0.24 eV (22%)"}, "vibrations": "calculated", "desorption": {"log10_prefactor_per_second_at_250_C": 17.9, "log10_rate_constant_per_second": {"r²SCAN+rVV10": [5.9, 8.2, 9.8], "rev-vdW-DF2": [8.6, 10.4, 11.6], "optB88-vdW": [5.8, 8.2, 9.7], "spread": [2.8, 2.2, 1.9]}}}, "fastest_reaction_by_r²SCAN+rVV10_at_250_C": {"equation": "Ru(EtCp)₂ → C₁₄H₁₇Ru* + H*, by C–H scission, on the face's metal atoms", "doubts": ["Some of these results are doubtful; see the notes after them."], "sort": "scission of one of its C–H bonds on the face's metal atoms", "lengths_at_its_top_Å": {"C–H, parting": 2.07}, "bader_charge_of_the_gas's_atoms_at_its_end_e": -1.14, "barrier_eV": {"r²SCAN+rVV10": 1.41, "rev-vdW-DF2": 1.35, "optB88-vdW": 1.31, "spread": "0.10 eV (7%)"}, "top_eV": {"r²SCAN+rVV10": 0.33, "rev-vdW-DF2": 0.49, "optB88-vdW": 0.21, "spread": "0.28 eV (85%)"}, "reaction_energy_eV": {"r²SCAN+rVV10": -0.68, "rev-vdW-DF2": -0.2, "optB88-vdW": -0.58, "spread": "0.48 eV (71%)"}, "vibrations": "calculated", "log10_prefactor_per_second_at_250_C": 13.2, "notes_on_the_results": {"doubts": ["By r²SCAN+rVV10 at 250 °C its H could return within a second, so its rate holds only if that H is carried off.", "On its path the molecule comes near its periodic image, so the values include that contact.", "Its reaction energy is that of a lower form of the product, to which no way was calculated."]}}, "log10_rate_of_the_fastest_reaction_per_site_per_second": {"r²SCAN+rVV10": [-3.4, -2.9, -2.6], "rev-vdW-DF2": [-5.3, -4.5, -3.9], "optB88-vdW": [-2.0, -1.8, -1.6], "spread": [3.3, 2.7, 2.3]}, "other_reactions": [{"equation": "Ru(EtCp)₂ → C₁₄H₁₇Ru* + H*, by C–H scission, with the H going to the face's N", "doubts": ["Some of these results are doubtful; see the notes after them."], "r²SCAN+rVV10": {"reaction_energy_eV": -0.38}, "notes_on_the_results": {"doubts": ["At 250 °C its product mostly falls back.", "On its path the molecule comes near its periodic image, so the values include that contact."]}}, {"equation": "Ru(EtCp)₂ → Ru(EtCp)* + EtCp*", "r²SCAN+rVV10": {"top_eV": 1.11, "reaction_energy_eV": -1.98}}], "notes_on_the_results": {"doubts": ["The program warned of the electronic state or energy of the bound molecule (density in vacuum)."]}}, "SiOCH": {"cell": "1.45 nm², 109 atoms before the gas, 1×1 k-points and 540 eV", "whole_molecule": {"held_by": "no bond or hydrogen bond, going by distances", "shortest_distances_Å": {"its C to the face's H": 2.1}, "bader_charge_of_the_bound_molecule_e": 0.03, "binding_energy_eV": {"r²SCAN+rVV10": -0.84, "rev-vdW-DF2": -0.77, "optB88-vdW": -1.1, "HSE06-D3(BJ)": -0.97, "ωB97M-V": -0.9, "spread": "0.33 eV (39%)"}, "vibrations": "calculated", "desorption": {"log10_prefactor_per_second_at_250_C": 17.3, "log10_rate_constant_per_second": {"r²SCAN+rVV10": [8.6, 10.3, 11.4], "rev-vdW-DF2": [9.3, 10.9, 11.9], "optB88-vdW": [5.5, 7.8, 9.3], "HSE06-D3(BJ)": [7.0, 9.0, 10.3], "ωB97M-V": [7.8, 9.6, 10.8], "spread": [3.8, 3.1, 2.6]}}}, "fastest_reaction_by_r²SCAN+rVV10_at_250_C": {"equation": "O–H* + Ru(EtCp)₂ → O–Ru(EtCp)* + EtCpH", "doubts": ["Some of these results are doubtful; see the notes after them."], "sort": "exchange of its EtCp with the face's O–H", "lengths_at_its_top_Å": {"O–H, parting": 1.24, "H–C, forming": 1.35, "Ru–O, forming": 2.17}, "barrier_eV": {"r²SCAN+rVV10": 2.02, "rev-vdW-DF2": 1.98, "optB88-vdW": 1.91, "HSE06-D3(BJ)": 2.21, "ωB97M-V": 2.35, "spread": "0.44 eV (22%)"}, "top_eV": {"r²SCAN+rVV10": 1.18, "rev-vdW-DF2": 1.2, "optB88-vdW": 0.81, "HSE06-D3(BJ)": 1.24, "ωB97M-V": 1.44, "spread": "0.63 eV (53%)"}, "reaction_energy_with_the_by_product_in_the_gas_eV": {"r²SCAN+rVV10": 1.98, "rev-vdW-DF2": 1.89, "optB88-vdW": 1.57, "HSE06-D3(BJ)": 1.96, "ωB97M-V": 2.02, "spread": "0.45 eV (23%)"}, "desorption_barrier_of_the_by_product_eV": {"r²SCAN+rVV10": 1.73, "rev-vdW-DF2": 1.62, "optB88-vdW": 1.71, "HSE06-D3(BJ)": 1.57, "ωB97M-V": 1.57, "spread": "0.16 eV (9%)"}, "vibrations": "calculated", "log10_prefactor_per_second_at_250_C": 12.2, "notes_on_the_results": {"doubts": ["A stretch of its way has no located saddle, and a higher one may lie there."]}}, "log10_rate_of_the_fastest_reaction_per_site_per_second": {"r²SCAN+rVV10": [-18.6, -14.5, -11.5], "rev-vdW-DF2": [-17.8, -13.6, -10.9], "optB88-vdW": [-13.9, -10.6, -8.3], "HSE06-D3(BJ)": [-18.7, -14.3, -11.4], "ωB97M-V": [-19.5, -15.1, -12.5], "spread": [5.6, 4.5, 4.2]}}}, "inhibitor_on_the_clean_surfaces": {"TiN(100)": {"cell": "1.16 nm², 104 atoms before the gas, 3×3 k-points and 510 eV", "whole_molecule": {"held_by": "1 bond between its N and the face's Ti", "shortest_distances_Å": {"its N to the face's Ti": 2.2}, "bader_charge_of_the_bound_molecule_e": -0.12, "binding_energy_eV": {"r²SCAN+rVV10": -1.06, "rev-vdW-DF2": -0.92, "optB88-vdW": -1.05, "spread": "0.14 eV (13%)"}, "vibrations": "calculated", "desorption": {"log10_prefactor_per_second_at_250_C": 17.6, "log10_rate_constant_per_second": {"r²SCAN+rVV10": [6.0, 8.3, 9.7], "rev-vdW-DF2": [7.7, 9.6, 10.8], "optB88-vdW": [6.1, 8.3, 9.8], "spread": [1.7, 1.3, 1.1]}}}, "fastest_reaction_by_r²SCAN+rVV10_at_250_C": {"equation": "BuCN → C₅H₈N* + H*, by C–H scission, on the face's metal atoms", "doubts": ["Some of these results are doubtful; see the notes after them."], "sort": "scission of one of its C–H bonds on the face's metal atoms", "lengths_at_its_top_Å": {"C–H, parting": 1.64}, "bader_charge_of_the_gas's_atoms_at_its_end_e": -1.21, "barrier_eV": {"r²SCAN+rVV10": 1.35, "rev-vdW-DF2": 1.42, "optB88-vdW": 1.43, "spread": "0.08 eV (6%)"}, "top_eV": {"r²SCAN+rVV10": 0.3, "rev-vdW-DF2": 0.5, "optB88-vdW": 0.38, "spread": "0.20 eV (67%)"}, "reaction_energy_eV": {"r²SCAN+rVV10": -1.05, "rev-vdW-DF2": -0.6, "optB88-vdW": -0.84, "spread": "0.45 eV (43%)"}, "vibrations": "calculated", "log10_prefactor_per_second_at_250_C": 12.6, "notes_on_the_results": {"doubts": ["By r²SCAN+rVV10 at 250 °C its H could return within a second, so its rate holds only if that H is carried off."]}}, "log10_rate_of_the_fastest_reaction_per_site_per_second": {"r²SCAN+rVV10": [-2.3, -1.7, -1.4], "rev-vdW-DF2": [-4.6, -3.7, -3.0], "optB88-vdW": [-3.2, -2.5, -2.0], "spread": [2.3, 2.0, 1.6]}, "other_reactions": [{"equation": "BuCN → C₅H₈N* + H*, by C–H scission, with the H going to the face's N", "r²SCAN+rVV10": {"reaction_energy_eV": -0.49}, "notes_on_the_results": {"doubts": ["At 250 °C its product mostly falls back."]}}]}, "SiOCH": {"cell": "1.45 nm², 109 atoms before the gas, 1×1 k-points and 540 eV", "whole_molecule": {"held_by": "1 hydrogen bond between its N and the face's H", "shortest_distances_Å": {"its N to the face's H": 1.79}, "bader_charge_of_the_bound_molecule_e": 0.03, "binding_energy_eV": {"r²SCAN+rVV10": -0.9, "rev-vdW-DF2": -0.86, "optB88-vdW": -1.11, "HSE06-D3(BJ)": -1.0, "ωB97M-V": -0.95, "spread": "0.25 eV (28%)"}, "vibrations": "calculated", "desorption": {"log10_prefactor_per_second_at_250_C": 17.6, "log10_rate_constant_per_second": {"r²SCAN+rVV10": [8.1, 10.0, 11.2], "rev-vdW-DF2": [8.7, 10.4, 11.5], "optB88-vdW": [5.6, 7.9, 9.5], "HSE06-D3(BJ)": [7.0, 9.0, 10.4], "ωB97M-V": [7.5, 9.5, 10.8], "spread": [3.1, 2.5, 2.0]}}}, "fastest_reaction_by_r²SCAN+rVV10_at_250_C": {"equation": "O–H* + BuCN → O–(BuCN·H)*", "doubts": ["Some of these results are doubtful; see the notes after them."], "sort": "addition of the face's O–H across its C≡N bond", "lengths_at_its_top_Å": {"O–H, parting": 1.67, "H–N, forming": 1.08, "C–O, forming": 2.19}, "bader_charge_of_the_gas's_atoms_at_its_end_e": 0.26, "barrier_eV": {"r²SCAN+rVV10": 2.13, "rev-vdW-DF2": 2.0, "optB88-vdW": 2.05, "HSE06-D3(BJ)": 2.3, "ωB97M-V": 2.36, "spread": "0.36 eV (17%)"}, "top_eV": {"r²SCAN+rVV10": 1.23, "rev-vdW-DF2": 1.14, "optB88-vdW": 0.94, "HSE06-D3(BJ)": 1.3, "ωB97M-V": 1.4, "spread": "0.46 eV (37%)"}, "reaction_energy_eV": {"r²SCAN+rVV10": -0.76, "rev-vdW-DF2": -0.66, "optB88-vdW": -0.83, "HSE06-D3(BJ)": -0.83, "ωB97M-V": -0.66, "spread": "0.17 eV (22%)"}, "vibrations": "calculated", "log10_prefactor_per_second_at_250_C": 12.4, "notes_on_the_results": {"doubts": ["Its reaction energy is that of a lower form of the product, to which no way was calculated."]}}, "log10_rate_of_the_fastest_reaction_per_site_per_second": {"r²SCAN+rVV10": [-14.7, -11.9, -10.0], "rev-vdW-DF2": [-13.7, -11.1, -9.7], "optB88-vdW": [-11.5, -9.1, -8.3], "HSE06-D3(BJ)": [-15.5, -12.6, -10.5], "ωB97M-V": [-16.8, -13.6, -11.4], "spread": [5.3, 4.5, 3.1]}}}, "inhibitor_layers": {"TiN(100)": {"form": "a layer of C₅H₈N from BuCN, held by N–Ti and C–Ti bonds (BuCN → C₅H₈N* + ½ H₂)", "molecules_in_the_cell": 5, "molecules_per_nm2": 2.8, "height_Å": 5.3, "bonds_to_the_face": {"C–Ti": {"for_each_molecule": 1.0, "mean_Å": 2.38}, "N–Ti": {"for_each_molecule": 1.0, "mean_Å": 2.2}}, "share_of_the_face_hidden_from_above": 0.88, "widest_opening_from_above_Å": 2.0, "widest_opening_with_one_missing_Å": 5.2, "energy_of_adding_the_first_eV": {"r²SCAN+rVV10": -1.24, "rev-vdW-DF2": -0.95, "optB88-vdW": -1.12, "spread": "0.29 eV (23%)"}}, "SiOCH": {"no_layer": "No layer was built, since by r²SCAN+rVV10 the whole molecule leaves within a second even at 100 °C, and no reaction that was found would leave a lasting product within an hour at 1 kPa and up to 400 °C."}}, "precursor_on_a_full_layer": {"TiN(100)": {"note": "These take the layer as given, though r²SCAN+rVV10 doesn't show it to stay at 150 °C.", "cell": "1.78 nm², with 230 atoms in the slab and its layer, 2×2 k-points and a cutoff of 510 eV", "whole_molecule": {"held_by": "no bond or hydrogen bond, going by distances", "shortest_distances_Å": {"its H to an inhibitor's H": 2.17}, "height_of_its_Ru_above_the_undisturbed_layer's_highest_heavy_atom_Å": 1.6, "bader_charge_of_the_bound_molecule_e": 0.02, "binding_energy_eV": {"r²SCAN+rVV10": -0.86, "rev-vdW-DF2": -0.77, "optB88-vdW": -1.09, "spread": "0.32 eV (37%)"}, "vibrations": "estimated", "desorption": {"log10_prefactor_per_second_at_250_C": 18.2, "log10_rate_constant_per_second": {"r²SCAN+rVV10": [9.3, 11.0, 12.2], "rev-vdW-DF2": [10.4, 11.9, 12.9], "optB88-vdW": [6.5, 8.8, 10.3], "spread": [3.9, 3.1, 2.6]}}}, "reactions": "The clean face's reaction Ru(EtCp)₂ → Ru(EtCp)* + EtCp* wasn't searched here. The clean face's reaction Ru(EtCp)₂ → C₁₄H₁₇Ru* + H*, by C–H scission, with the H going to the face's N wasn't searched here. The products of scission of one of its C–H bonds on the face's metal atoms didn't keep their bonds as DFT relaxed them. The products of an attack at the N that anchors the inhibitor, with a ligand going to the face's Ti didn't keep their bonds as DFT relaxed them."}}, "precursor_on_a_layer_with_one_molecule_missing": {"TiN(100)": {"note": "These take the layer as given, though r²SCAN+rVV10 doesn't show it to stay at 150 °C.", "cell": "1.78 nm², with 216 atoms in the slab and its layer, 2×2 k-points and a cutoff of 510 eV", "not_searched": ["The clean face's reaction Ru(EtCp)₂ → Ru(EtCp)* + EtCp* wasn't searched here.", "The clean face's reaction Ru(EtCp)₂ → C₁₄H₁₇Ru* + H*, by C–H scission, with the H going to the face's N wasn't searched here."], "whole_molecule": {"held_by": "no bond or hydrogen bond, going by distances", "shortest_distances_Å": {"its C to the face's Ti": 2.87}, "height_of_its_Ru_above_the_undisturbed_layer's_highest_heavy_atom_Å": -0.2, "bader_charge_of_the_bound_molecule_e": 0.0, "binding_energy_eV": {"r²SCAN+rVV10": -1.41, "rev-vdW-DF2": -1.25, "optB88-vdW": -1.61, "spread": "0.36 eV (26%)"}, "vibrations": "estimated", "desorption": {"log10_prefactor_per_second_at_250_C": 18.2, "log10_rate_constant_per_second": {"r²SCAN+rVV10": [2.8, 5.8, 7.8], "rev-vdW-DF2": [4.6, 7.2, 9.0], "optB88-vdW": [0.4, 3.8, 6.1], "spread": [4.2, 3.4, 2.9]}}}, "fastest_reaction_by_r²SCAN+rVV10_at_250_C": {"equation": "Ru(EtCp)₂ → C₁₄H₁₇Ru* + H*, by C–H scission, with the H going to an inhibitor's N", "doubts": ["Some of these results are doubtful; see the notes after them."], "sort": "scission of one of its C–H bonds at an inhibitor's N", "vibrations": "estimated", "notes_on_the_results": {"doubts": ["Its energy rises all the way to its products, with no transition state. By r²SCAN+rVV10 at 250 °C its product mostly falls back, so its rate rests on the assumed further step, and would be higher if that is quicker.", "Other bonds changed too, or an inhibitor was pushed up, and the energies include that."]}}}}, "comparison": {"about": "These are calculated steps on ideal slabs, and no forecast of whether or where a film grows, even where the methods agree. A rule that we built on such steps called 22 of 50 published cases of selective deposition rightly (44%), where always saying “no selectivity” gets 25. What follows comes from the same states as the rates above. The precursor's uptake is how often an empty site gains it for at least a second. Where the bound molecule stays that long, every collision is assumed to count, less any that a calculated saddle before that state turns back. Otherwise it's the collisions times the chance of its likeliest reaction that leaves its central atom there. It has a range where a product can fall back or carry that atom off, or where the whole molecule, if it ignored its neighbours, would fill most sites but leaves within a second, as the further step that uses that state up takes a second or no time. Where r²SCAN+rVV10 has a by-product leave within that second, its calculated exit is the further step, and gives no range. By our own criterion the inhibitor stays where a lone molecule takes the layer's form within 100 s at 100 Pa, and then can't return to the gas within a second. A form that loses an H to a metal, or an acidic one to a bare metallic nitride's N or a metal's adsorbed O (whose hop to the metal is assumed), stays instead unless it's over 0.2 eV uphill in free energy, with that H adsorbed or gone as H₂ at 0.1 Pa, and always where we lack the H's energy. The layer is then taken to be complete, unless heat removes one of its molecules, or takes one over the top of a scission on a metal (other than a β hydrogen's), within a second, which may only thin it, and the precursor then has no rate. Nor has it where a form that wouldn't last crosses such a top, or loses one of two fragments other than H, sooner than it returns to the gas. Otherwise, where no form stays the surface is taken to be clean, though a few molecules may still break there, and where only another form does, whose layer wasn't calculated, the precursor has no rate. A layer is full by our own cut-off on what a further molecule gains, and a missing molecule's site is as it was before the inhibitor came. Further bonds, cross-links and reactions of a molecule's leftover ligands are left out, and only a few sorts of loss were searched. A form that has given off a by-product is assumed not to return, though on a hydroxylated oxide it might, by taking a neighbouring OH's proton.", "the_inhibitor's_fate": {"TiN(100)": {"note": "These leave out its decomposition, which has no calculated rate.", "r²SCAN+rVV10": ["reacts too slowly to stay", "stays unless it decomposes", "stays unless it decomposes"], "rev-vdW-DF2": ["reacts too slowly to stay", "reacts too slowly to stay", "reacts too slowly to stay"], "optB88-vdW": ["reacts too slowly to stay", "reacts too slowly to stay", "reacts too slowly to stay"]}, "SiOCH": {"r²SCAN+rVV10": ["reacts too slowly to stay", "reacts too slowly to stay", "reacts too slowly to stay"], "rev-vdW-DF2": ["reacts too slowly to stay", "reacts too slowly to stay", "doesn't stay"], "optB88-vdW": ["reacts too slowly to stay", "reacts too slowly to stay", "doesn't stay"], "HSE06-D3(BJ)": ["reacts too slowly to stay", "reacts too slowly to stay", "reacts too slowly to stay"], "ωB97M-V": ["reacts too slowly to stay", "reacts too slowly to stay", "reacts too slowly to stay"]}}, "log10_of_the_precursor's_uptake_on_TiN(100)_over_that_on_SiOCH": {"without the inhibitor": {"r²SCAN+rVV10": ["11.3 to 20.4", "11.6 to 15.8", "8.9 to 12.5"], "rev-vdW-DF2": ["9.6 to 16.4", "9.2 to 12.3", "7.1 to 9.7"], "optB88-vdW": ["8.2 to 14.8", "8.8 to 11.1", "6.6 to 8.6"], "spread": [5.6, 4.7, 3.9]}}, "at_250_C": {"the inhibitor": "By r²SCAN+rVV10, on TiN(100) the inhibitor stays unless it decomposes, and on SiOCH it reacts too slowly to stay. On TiN(100) the layer's form lasts only if the H that it loses is carried off. On TiN(100) no rate is given for the layer's loss by heat or H₂. By rev-vdW-DF2 and optB88-vdW, on TiN(100) it reacts too slowly to stay.", "without the inhibitor": "By r²SCAN+rVV10, on TiN(100) the precursor is taken up by reacting (Ru(EtCp)₂ → C₁₄H₁₇Ru* + H*, by C–H scission, on the face's metal atoms), at about 10^-3 s⁻¹, or at about 10^1 s⁻¹ if the product of another path (Ru(EtCp)₂ → C₁₄H₁₇Ru* + H*, by C–H scission, with the H going to the face's N), which can fall back, is used up at once. On TiN(100) that holds only if the H that it loses doesn't return. On SiOCH the precursor is taken up by reacting (O–H* + Ru(EtCp)₂ → O–Ru(EtCp)* + EtCpH), at under 10^-10 s⁻¹. On SiOCH part of that reaction's way has no calculated top, so the rate may be too high. Its calculated uptake is at least tenfold faster on TiN(100) by all 3 methods."}}, "run_times": {"about": "Measured hours of all the calculations that this pair draws on, most of which other records share. A card is a GPU.", "programs": ["dft", "dft", "PET-MAD-S 1.6.0", "dft-python", "simple-dftd3 1.7"], "r²SCAN+rVV10": {"core_hours": 1400.72, "card_hours": 0.32}, "rev-vdW-DF2": {"core_hours": 99.47}, "optB88-vdW": {"core_hours": 121.03}, "HSE06-D3(BJ)": {"core_hours": 13.1, "card_hours": 0.03}, "ωB97M-V": {"core_hours": 15.08, "card_hours": 0.08}, "searches, and other runs": {"core_hours": 561.95, "card_hours": 0.19}}}